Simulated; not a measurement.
{"formula": "Na2PbCdTe4", "space_group": "I-4", "property": "electric field gradients and quadrupole couplings", "method": {"name": "r²SCAN+rVV10", "program": "dft", "known_error": "In our tests on 74 crystals, 83 quadrupole couplings of various elements lay typically 10% from the measured ones, and within 25% four times in five, though small ones can be far off."}, "notes": ["The gradients are for atoms at rest. Vzz is the tensor's principal value of largest size. A coupling is the size of eQVzz/h, for the isotope's tabulated quadrupole moment Q (Stone, IAEA, INDC(NDS)-0833, 2021). A site's number counts its element's sites in the structure's order.", "Spin–orbit coupling is left out, which can move the gradients at and beside Pb and Te. In our tests it moved some heavy elements' by next to nothing, and Bi's in Bi₂Se₃ by over half.", "We haven't compared a gradient at Pb with measurement, so the known error doesn't cover it.", "The remaining notes are on the crystal's structure and ground state.", "Without spin–orbit coupling, a narrow gap in r²SCAN+rVV10 of a compound of Sb, Te, Hg or Tl can be too wide as well as too narrow.", "With spin–orbit coupling a gap in r²SCAN+rVV10 is usually too narrow, so it needn't be nearer the real one than the gap without."], "structure": {"cell": {"a": 7.388, "c": 11.106}, "sites": [["Na", "2a", 0, 0, 0], ["Na", "2c", 0, 0.5, 0.25], ["Pb", "2b", 0, 0, 0.5], ["Cd", "2d", 0, 0.5, 0.75], ["Te", "8g", 0.2204, 0.2454, 0.6329]], "relaxed_in": "r²SCAN+rVV10", "starting_structure": "a guess, made by putting other elements into a structure that a learned potential had relaxed, and scaling its cell"}, "values": {"sites": {"Na1": {"Vzz_1e21_V_per_m2": 0.81, "asymmetry": 0.0, "Vzz_axis": "along c", "isotope": "23Na", "quadrupole_coupling_size_MHz": 2.03, "highest_NQR_line_MHz": 1.02}, "Na2": {"Vzz_1e21_V_per_m2": 0.89, "asymmetry": 0.0, "Vzz_axis": "along c", "isotope": "23Na", "quadrupole_coupling_size_MHz": 2.23, "highest_NQR_line_MHz": 1.11}, "Pb": {"Vzz_1e21_V_per_m2": 8.44, "asymmetry": 0.0}, "Cd": {"Vzz_1e21_V_per_m2": 5.68, "asymmetry": 0.0}, "Te": {"Vzz_1e21_V_per_m2": 50.7, "asymmetry": 0.55}}}, "ground_state": {"method": "r²SCAN+rVV10", "program": "dft", "energy_above_hull_meV_per_atom": 159, "magnetic_order": "none"}, "notes_on_the_results": {"notes": ["The remaining notes are on the crystal's structure and ground state.", "The crystal's relaxation began in space group C2 with 8 atoms in the primitive cell, and ended within 0.03 Å of the higher symmetry of space group I-4."]}, "run_times": {"this_property": ["r²SCAN+rVV10 single point with electric field gradients (8 atoms, 5×5×5 k-mesh): 49 s on 4 vCPUs (Intel Xeon)."]}}